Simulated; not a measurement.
{"formula": "Sr2SeS", "space_group": "R-3m", "property": "dielectric response", "method": {"name": "r²SCAN perturbation theory for the field, and r²SCAN+rVV10 finite displacements for the vibrations, at 0 K", "program": "dft", "known_error": "In our tests against measurements, in r²SCAN, electronic permittivities of main-group and closed-shell compounds were typically 4% too high (65 crystals), and static ones under 20 were 4% off (85, mostly measured at room temperature)."}, "notes": ["The indices and the reflectance, at normal incidence, hold well below the gap and above the vibrations, and the polarisability is by Clausius and Mossotti's relation. A single permittivity is a mean over directions, and the single index and the reflectance follow from the mean electronic permittivity. The principal indices are listed lowest first, and the birefringence is their spread.", "Tensors have x along a and y in the plane of a and b, and a Born tensor is that of the atom at its site's listed position, with a row for each direction of the field.", "The listed frequencies are harmonic, at Γ and transverse, with each degenerate set given once. Stability away from Γ wasn't calculated.", "The remaining notes are on the crystal's structure and ground state.", "The gap in r²SCAN+rVV10 is typically 20 to 30% too narrow, by our tests."], "values": {"static_permittivity": 10.2, "electronic_permittivity": 4.52, "ionic_permittivity": 5.7, "refractive_index": 2.13, "principal_refractive_indices": [2.123, 2.127, 2.127], "birefringence": 0.004, "reflectance_below_the_gap": 0.13, "electronic_polarisability_Å3_per_formula_unit": 14.8, "static_permittivity_tensor": [[10.2, 0, 0], [0, 10.2, 0], [0, 0, 10.2]], "electronic_permittivity_tensor": [[4.52, 0, 0], [0, 4.52, 0], [0, 0, 4.51]], "born_charges_e": [{"site": "Sr", "mean": 2.35, "tensor": [[2.35, 0, 0], [0, 2.35, 0], [0, 0, 2.36]]}, {"site": "Se", "mean": -2.28, "tensor": [[-2.29, 0, 0], [0, -2.29, 0], [0, 0, -2.27]]}, {"site": "S", "mean": -2.42, "tensor": [[-2.41, 0, 0], [0, -2.41, 0], [0, 0, -2.44]]}], "infrared_active_frequencies_cm-1": [134, 149, 185, 216], "permittivity_that_each_adds": [1.42, 1.42, 2.38, 0.48], "other_optical_frequencies_cm-1": [106, 176], "highest_polar_longitudinal_frequency_cm-1": 269}, "structure": {"cell": {"a": 4.332, "c": 21.243}, "sites": [["Sr", "6c", 0, 0, 0.2473], ["Se", "3a", 0, 0, 0], ["S", "3b", 0, 0, 0.5]], "relaxed_in": "r²SCAN+rVV10", "starting_structure": "a calculated one from the Materials Project"}, "ground_state": {"method": "r²SCAN+rVV10", "program": "dft", "energy_above_hull_meV_per_atom": 6, "magnetic_order": "none"}, "notes_on_the_results": {"notes": ["Of the 5.70 that the ions add to the mean permittivity, 2.38 comes from the vibration at 185 cm⁻¹ (kinetic energy 84% S and 16% Sr), 1.42 from that at 134 cm⁻¹ (72% Se and 23% Sr) and 1.42 from that at 149 cm⁻¹ (63% Se and 35% Sr). The polar vibrations' mean frequency, weighted by what each adds and taken over inverse squares, is 160 cm⁻¹.", "The lowest optical vibration's kinetic energy is 100% Sr, and the highest one's 87% S.", "The structure's symmetry forbids piezoelectricity."]}, "run_times": {"this_property": ["r²SCAN+rVV10 finite-difference Γ-point phonons with their ground state (4 atoms, 108 k-points): 15 s on 4 vCPUs (AMD EPYC).", "r²SCAN DFPT permittivity and Born charges with their ground state (4 atoms, 108 k-points, further k-points of its own for the field's response): 9 s on 4 vCPUs (Intel Xeon 6975P-C).", "Together these used 96 vCPU-seconds."]}}